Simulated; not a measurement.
{"formula": "GeTe", "space_group": "R3m", "property": "barrier to an ion's migration", "of": {"ion": "Ge", "charge": 2, "mechanism": "vacancy", "path": "the easiest that leads in all three directions"}, "method": {"name": "r²SCAN+rVV10 in a supercell, on paths from nudged elastic bands in the learned potential PET-OMat", "program": "The DFT code, with UPET 0.3.1 and ASE 3.30 for the paths", "known_error": "For doubly charged ions in crystals without moments we have compared only four barriers with measurements, which plain r²SCAN missed by 0.1 to 0.3 eV, three of them too low."}, "notes": ["The barrier is the least energy, above the lowest form of one isolated vacancy, at which the hops that were found join into one network in three directions. The energy to make the vacancy, its binding to other defects, and zero-point motion are left out.", "The potential's own values and the size corrections come from structures that the learned potential PET-OMat relaxed and DFT didn't. The potential was trained on PBE, and has no notion of charge.", "Each energy has its own size correction, for the strain between the defect and its periodic copies, which the potential finds in a cell of 250 atoms. By a sum over point charges, the charge's interaction with its copies makes the barrier too high by about 0.7 eV divided by the static permittivity, which wasn't calculated.", "Within one search, any second potential only recalculates the energies, with no atom moved, and its figures aren't given here.", "The search follows a limited number of forms and hops, and can miss a lower path.", "Fixed settings of the search for hops, unless a run says otherwise: BFGS relaxes the defect's forms to 0.015 eV/Å or for 150 steps, whichever comes first. A band starts with 5 to 9 images between its ends, and has springs of 1 eV/Å² and the improved tangent. FIRE moves it to 0.3 eV/Å or for 25 steps, and then, with its top image climbing and looser limits for the others, to 0.04 eV/Å or for 80 steps. A band that passes a resting place is split there. A top image that hasn't settled is then moved on its own, by BFGS. A hop is given up if its ends relax to other places, if over 0.12 eV/Å is left on its top image, or if an atom jumps over 2.2 Å between images. In a larger cell BFGS relaxes each form and saddle to 0.01 eV/Å or for 110 steps, with a saddle kept from moving along its band. Any band still running 120 minutes into the search is stopped, and so is any relaxation at 180 minutes.", "Fixed settings of DFT's correction of a hop: it takes up to 10 quasi-Newton steps, which start from the potential's force constants and move no atom over 0.2 Å. They end once the next is predicted to change the energy by under 0.02 eV, or 0.06 after the last that is allowed, and that change is added. A saddle whose first forces reach 0.15 eV/Å (rms) is also tested by a step off it.", "The values leave out spin–orbit coupling.", "The remaining notes are on the crystal's structure and ground state.", "A real form can lie above another if it is made at high pressure or temperature. DFT can also misrank two forms, as r²SCAN puts rutile above anatase, and hcp Co above bcc.", "Without spin–orbit coupling, a narrow gap in r²SCAN+rVV10 of a compound of Sb, Te, Hg or Tl can be too wide as well as too narrow."], "caution": "The crystal's structure or ground state is in some doubt; see the notes after the results.", "values": {"barrier_in_all_three_directions_eV": 1.52, "hops_calculated_in_DFT": [{"between": "two Ge sites", "length_Å": 4.33, "direction": "along ⟨−1 1 1⟩", "saddle_above_the_lowest_form_eV": 1.52}], "neighbours_of_the_moving_ion": {"at_the_limiting_saddle": "3 Te at 2.68 to 2.93 Å, 1 more Te at 3.19 Å and 2 Ge at 3.27 Å", "nearest_other_atom_there": "Te at 4.08 Å", "nearest_Te_there_had_they_not_moved": "2.38 to 2.66 Å", "nearest_Te_when_it_is_on_its_lattice_site": "6 at 2.81 to 3.23 Å"}, "size_correction_in_the_barrier_eV": -0.01, "by_the_learned_potential_alone": {"barrier_in_all_three_directions_eV": 1.35, "energies_along_the_limiting_hop_without_size_correction_eV": [0.0, 0.22, 0.85, 1.36, 1.14, 1.02, 1.11, 1.31, 0.85, 0.23, 0.0], "limiting_hop_bows_by_Å": 1.3}}, "structure": {"cell": {"a": 4.172, "c": 10.811}, "sites": [["Ge", "3a", 0, 0, 0], ["Te", "3a", 0, 0, 0.4677]], "relaxed_in": "r²SCAN+rVV10", "starting_structure": "a calculated one from the Materials Project"}, "ground_state": {"method": "r²SCAN+rVV10", "program": "dft", "energy_above_hull_meV_per_atom": 24, "magnetic_order": "none"}, "notes_on_the_results": {"notes": ["The supercell has 50 atoms and repeats every 10.8 Å, with the crystal's lattice held. The vacancy is made by removing Ge²⁺, against a uniform background charge, so no polaron goes with it. Ge has covalent bonds here, so a real vacancy may take a lower charge. PET-MAD was tried first, but didn't reach the saddle of a hop that might decide the barrier.", "In the potential, and before any correction for the cell's size, the limiting hop has a resting place on the way, 0.33 eV below the saddle.", "On the potential's vacancy and saddle, r²SCAN+rVV10 found forces of 0.30 eV/Å (rms). Relaxing them in r²SCAN+rVV10 moved atoms by up to 0.17 Å. That took 2 steps for the vacancy and 3 steps for the saddle.", "The easiest path, which crosses the crystal in the ab plane, takes 1.37 eV, by a calculation that rests partly on structures which only the potential relaxed.", "The remaining notes are on the crystal's structure and ground state.", "The crystal lies 24 meV per atom above another structure of this formula, one from Alexandria in space group R-3m, whose strongest bonds, judged by their lengths, form layers."]}, "run_times": {"this_property": ["The learned potential PET-MAD, relaxations and nudged elastic bands for a vacancy's hops (49 atoms, at least 1 path, minima and saddles relaxed again with 249 atoms): 3.7 min on 16 vCPUs (AMD EPYC).", "The learned potential PET-OMat, relaxations and nudged elastic bands for a vacancy's hops (49 atoms, at least 3 paths, minima and saddles relaxed again with 249 atoms): 3.5 min on 16 vCPUs (AMD EPYC).", "The learned potential PET-OMat, finite-difference Hessian to precondition DFT's steps, 2 runs (49 atoms): 25 to 27 s each on 4 vCPUs (AMD EPYC).", "r²SCAN+rVV10 single point, 7 runs (49 atoms, 4 k-points, charged cell): 2.7 to 3.8 min each on 4 vCPUs, summing to 22 min.", "r²SCAN+rVV10 single point (49 atoms, 4 k-points, charged cell): 42 s on 16 vCPUs (AMD EPYC).", "Together these used 3.7 vCPU-hours."]}}